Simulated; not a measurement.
{"formula": "BaSnO3", "space_group": "Pm-3m", "property": "refractive index and optical absorption", "method": {"name": "r²SCAN by independent particles, moved to HSE06's gap, without excitons, local fields, phonons or spin–orbit coupling", "program": "dft", "known_error": "In our tests on 54 crystals with direct gaps over 1.2 eV, it missed the refractive index measured below the gap by 3% on average, while Abbe numbers were about a quarter too high, and absorption near the edge was often only half the measured."}, "notes": ["The onsets share the error of HSE06's gap. In our tests on 31 oxides and halides of Zn, Cd, Ga, In, Ge, Sn or Sb, HSE06's gap was nearly always narrower than the measured one, by 0.55 eV on average.", "The remaining notes are on the crystal's structure and ground state.", "The gap of an oxide of Zn, Cd, In or tetravalent Sn in r²SCAN is often half the real one."], "caution": "Some of these results are doubtful; see the notes after them.", "structure": {"cell": {"a": 4.131}, "sites": [["Ba", "1a", 0, 0, 0], ["Sn", "1b", 0.5, 0.5, 0.5], ["O", "3c", 0, 0.5, 0.5]], "relaxed_in": "r²SCAN", "starting_structure": "a measured one from the Crystallography Open Database"}, "values": {"refractive_index_at_long_wavelengths": 2.0, "electronic_permittivity": 4.01, "refractive_index_at_589_nm": 2.06, "abbe_number": null, "onset_of_direct_absorption_at_1_per_μm_eV": 2.97, "onset_above_band_gap_eV": 0.46, "onset_of_direct_absorption_at_10_per_μm_eV": 5.55, "direct_absorption_at_589_nm_per_μm": 0, "efficiency_of_an_ideal_solar_cell_0.5_μm_thick_by_direct_absorption_percent": 4.0}, "measured": ["The measured electronic permittivity is about 4.3, for light of 0.75 eV, at room temperature, by spectroscopic ellipsometry, on a single crystal (Luo et al., arXiv:1204.4657, 2012).", "Measured: electronic permittivity 3.39 (cubic perovskite, single crystal).", "Measured: electronic permittivity 4.3 (cubic perovskite, single crystal, 300 K, spectroscopic ellipsometry).", "Measured: refractive index 2.09 (cubic perovskite, single crystal, at 600 nm).", "Measured: refractive index 1.92 (single crystal, at 1800 nm, melt-grown).", "Measured: refractive index 2.2 (cubic perovskite, single crystal, at 400 nm)."], "ground_state": {"method": "r²SCAN", "program": "dft", "energy_above_hull_meV_per_atom": 0, "magnetic_order": "none"}, "notes_on_the_results": {"notes": ["Every transition is moved up by 0.91 eV, which makes the least direct gap 2.95 eV, as in HSE06. The band gap in HSE06 is 2.51 eV, and without phonons nothing is absorbed between the two.", "The transition across r²SCAN's least direct gap, at Γ, is allowed: its Kane energy 2|p|²/m is 5.7 eV, as a mean over polarisations. That is summed over the 3 transitions within about 0.03 eV of the lowest.", "Up to 10 eV, the mean ε₂, smoothed, has a peak of 5.7 at 8.9 eV.", "The index rises by 0.0519 from 656 to 486 nm, for an Abbe number of 20.4, which doesn't count, since the crystal absorbs at or near those wavelengths.", "Sunlight (AM1.5G) offers 6.1 mA/cm² above the band gap of 2.51 eV, of which a film 500 nm thick on a mirror, with no reflection at its front, absorbs 2.0. With only the radiative loss of a perfect absorber with that gap, a film's efficiency would be 4.0%. That counts only direct absorption. With so indirect a gap a real film also absorbs with a phonon's help, as silicon does, and could be far more efficient.", "Spin–orbit coupling, which is left out, narrows the least direct gap by 0.05 eV, and may move the onsets by as much."]}, "run_times": {"this_property": ["HSE06 single point (5 atoms, 128 k-points): 4 s on 16 vCPUs (Intel Xeon).", "r²SCAN single point with independent-particle optics, 2 runs (5 atoms, 256 k-points): 4 s (1 k-point for the optics, 13 empty bands) and 27 s (21 empty bands) on 4 vCPUs (Intel Xeon).", "Together these used 3.1 vCPU-minutes."]}}